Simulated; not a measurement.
{"formula": "BaInGe2Se6", "space_group": "C2/c", "property": "plasma frequency and Fermi velocity", "method": {"name": "r²SCAN+rVV10", "program": "The DFT code and BoltzTraP2 26.3.1", "known_error": "In our tests on 28 metals, its plasma frequencies missed the measured ones by 13% in the median and were mostly too high, most of all in the magnets Fe and FeSn, at 1.7 and 2.6 times the measured."}, "notes": ["BoltzTraP2 interpolated the bands from 114 irreducible k-points. The sums over the Fermi surface are at 300 K, without spin–orbit coupling. The plasma frequency is Drude's, unscreened. All electrons are taken to have one mean free path λ, which isn't calculated. Correlations that make electrons heavier are left out."], "caution": "The crystal's structure or ground state is in some doubt; see the notes after the results.", "structure": {"cell": {"a": 13.038, "b": 12.018, "c": 7.588, "beta": 108.85}, "sites": [["Ba", "4e", 0, 0.1863, 0.25], ["In", "4e", 0, 0.6092, 0.25], ["Ge", "8f", 0.2053, 0.095, 0.7616], ["Se", "8f", 0.1029, 0.4187, 0.1357], ["Se", "8f", 0.1281, 0.0303, -0.0044], ["Se", "8f", 0.1602, 0.2823, 0.6626]], "relaxed_in": "r²SCAN+rVV10", "starting_structure": "a calculated one from the Alexandria database"}, "values": {"plasma_frequency_eV": 2.08, "rms_fermi_velocity_1e5_m_per_s": 4.49, "resistivity_times_mean_free_path_1e-16_ohm_m2": 53.7, "lowest_plasma_frequency_eV": 1.19, "highest_plasma_frequency_eV": 3.11, "resistivity_times_mean_free_path_along_best_axis_1e-16_ohm_m2": 25.3, "resistivity_times_mean_free_path_along_worst_axis_1e-16_ohm_m2": 128}, "ground_state": {"method": "r²SCAN+rVV10", "program": "dft", "energy_above_hull_meV_per_atom": 105, "magnetic_order": "none"}, "notes_on_the_results": {"notes": ["The plasma frequency is 3.11 eV at 4° from c, 1.36 at 4° from the normal to the bc plane and 1.19 along b, with a root mean square of 2.08. On their own k-mesh, these sums have 0.23 states per eV and atom at the Fermi level.", "The resistivity times λ is 25.3 × 10⁻¹⁶ Ω m² at 4° from c, 117 at 4° from the normal to the bc plane and 128 along b, with a harmonic mean of 53.7.", "The remaining notes are on the crystal's structure and ground state.", "The crystal's relaxation moved far from the starting structure."]}, "run_times": {"this_property": ["r²SCAN+rVV10 single point with band energies, 3 runs (20 atoms, 90 k-points): from 21 s (bands at 46 k-points) to 2.2 min (bands at 320 k-points) on 16 vCPUs, summing to 4.2 min.", "BoltzTraP2, band interpolation and Boltzmann transport, 2 runs (20 atoms, 4 bands): 2 s (46 irreducible k-points) and 2 s (114 irreducible k-points) on 4 vCPUs (Intel Xeon).", "Together these used 67 vCPU-minutes."]}}